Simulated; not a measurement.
{"formula": "Sc2NbC2", "space_group": "C2/c", "property": "electric field gradients and quadrupole couplings", "method": {"name": "r²SCAN", "program": "dft", "known_error": "In our tests on 74 crystals, 83 quadrupole couplings of various elements lay typically 10% from the measured ones, and within 25% four times in five, though small ones can be far off."}, "notes": ["The gradients are for atoms at rest. Vzz is the tensor's principal value of largest size. A coupling is the size of eQVzz/h, for the isotope's tabulated quadrupole moment Q (Stone, IAEA, INDC(NDS)-0833, 2021). A site's number counts its element's sites in the structure's order."], "caution": "Some of these results are doubtful; see the notes after them.", "values": {"sites": {"Sc1": {"Vzz_1e21_V_per_m2": -3.95, "asymmetry": 0.07, "isotope": "45Sc", "quadrupole_coupling_size_MHz": 21.0, "highest_NQR_line_MHz": 4.5}, "Sc2": {"Vzz_1e21_V_per_m2": 6.07, "asymmetry": 0.08, "isotope": "45Sc", "quadrupole_coupling_size_MHz": 32.3, "highest_NQR_line_MHz": 6.92}, "Nb": {"Vzz_1e21_V_per_m2": -11.0, "asymmetry": 0.36, "Vzz_axis": "towards a neighbouring C", "isotope": "93Nb", "quadrupole_coupling_size_MHz": 85.0, "highest_NQR_line_MHz": 14.0}, "C": {"Vzz_1e21_V_per_m2": 0.92, "asymmetry": 0.69}}}, "structure": {"cell": {"a": 5.598, "b": 9.801, "c": 5.625, "beta": 108.02}, "sites": [["Sc", "4e", 0, 0.0794, 0.25], ["Sc", "4e", 0, 0.7577, 0.25], ["Nb", "4e", 0, 0.4422, 0.25], ["C", "8f", 0.2338, 0.4203, 0.9968]], "relaxed_in": "r²SCAN", "starting_structure": "a calculated one from the Alexandria database"}, "ground_state": {"method": "r²SCAN", "program": "dft", "energy_above_hull_meV_per_atom": 28, "magnetic_order": "none"}, "notes_on_the_results": {"notes": ["By Löwdin's projections, Nb's d orbitals hold 4.01 electrons, and dxy + dx²−y² − (dxz + dyz)/2 − dz² is +0.02, with z along the axis of Vzz. These counts move charge from anions to cations, so they compare only between sites with like neighbours, and to about 0.03 electron. A positive imbalance makes Vzz more positive, but uneven p orbitals, which aren't counted, often outweigh it.", "At Sc1, Sc2 and C, a coarser mesh of k-points may change the gradient by up to a quarter, or by 0.04 × 10²¹ V/m² where it is small.", "The remaining notes are on the crystal's structure and ground state.", "The crystal lies 28 meV per atom above another structure of this formula, one from our own calculations in space group P-3m1."]}, "run_times": {"this_property": ["r²SCAN single point with electric field gradients, 2 runs (10 atoms): 14 s (1,440 k-points) and 27 s (3,150 k-points) on 16 vCPUs (AMD EPYC).", "r²SCAN single point (10 atoms, 600 k-points): 11 s on 16 vCPUs (AMD EPYC).", "Together these used 14 vCPU-minutes."]}}